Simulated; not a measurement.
{"formula": "CsCdUI6", "space_group": "P312", "property": "refractive index and optical absorption", "method": {"name": "r²SCAN+U by independent particles, moved to HSE06's gap, without excitons, local fields, phonons or spin–orbit coupling", "program": "dft", "known_error": "We have no test on magnets, and in our tests on 54 other crystals with direct gaps over 1.2 eV, it missed the refractive index measured below the gap by 3% on average."}, "notes": ["In a magnet one shift for all transitions is crude, and those within an ion's own shell, which colour many such crystals, are missing. With uranium, spin–orbit coupling could lower the edge by anything from almost nothing to about 1.2 eV, and no value from this spectrum is corrected for that. If p, d or f levels of uranium and I form a band edge, spin–orbit coupling mixes them, which can brighten a weak or forbidden transition, though not one that parity forbids, and can shrink the spread between polarisations. r²SCAN+U misplaces the f levels of uranium, so the transitions from or to them are unreliable.", "Spin–orbit coupling, which is left out, splits a partly filled f shell, and may change the gap and this spectrum markedly.", "The onsets share the error of HSE06's gap. We have no test on such magnets, and in our tests on four magnetic dioxides of actinides HSE06 missed the measured gap by 0.3 eV on average.", "The remaining notes are on the crystal's structure and ground state.", "The ground state's moments on uranium are the spins alone, without the orbital moments that spin–orbit coupling brings. The real moments on uranium, and their order, may be quite different, or they may vanish.", "In our tests on UO₂, CeO₂ and CeF₃, the gap in r²SCAN+U was about 1 to 3 eV too narrow (against the measured gaps in Chen and Kaltsoyannis, J. Phys. Chem. C 126, 11426, 2022; Lukens et al., Chemical Science, 2023; and Itoh et al., Journal of Luminescence, 2009).", "With spin–orbit coupling a gap in r²SCAN+U is usually too narrow, so it needn't be nearer the real one than the gap without.", "r²SCAN+U can choose the wrong magnetic order, or give one to a crystal that really has none."], "caution": "The crystal's structure or ground state is in some doubt; see the notes after the results.", "values": {"refractive_index_at_long_wavelengths": 1.9, "electronic_permittivity": 3.6, "refractive_index_at_589_nm": 2.05, "refractive_index_at_589_nm_by_polarisation": {"across c": 2.1, "along c": 1.94}, "birefringence_at_long_wavelengths": 0.047, "birefringence_at_589_nm": 0.157, "abbe_number": null, "onset_of_direct_absorption_at_1_per_μm_eV": 2.23, "onset_above_band_gap_eV": 0.11, "onset_of_direct_absorption_at_10_per_μm_eV": 2.34, "direct_absorption_at_589_nm_per_μm": 0, "efficiency_of_an_ideal_solar_cell_0.5_μm_thick_by_direct_absorption_percent": 7.8}, "structure": {"cell": {"a": 7.926, "c": 8.707}, "sites": [["Cs", "1a", 0, 0, 0], ["Cd", "1d", "1/3", "2/3", 0.5], ["U", "1f", "2/3", "1/3", 0.5], ["I", "6l", 0.013, 0.3719, 0.2956]], "relaxed_in": "r²SCAN+U (U = 1 eV on uranium)", "starting_structure": "a calculated one from the Alexandria database"}, "ground_state": {"method": "r²SCAN+U", "program": "dft", "energy_above_hull_meV_per_atom": 31, "magnetic_order": "ferromagnetic", "kind_of_order_is_decided_in_this_method": false}, "notes_on_the_results": {"notes": ["Every transition is moved up by 0.56 eV, which makes the least direct gap 2.13 eV, as in HSE06. That is also its band gap, to within 0.02 eV.", "The transition across r²SCAN+U's least direct gap, at Γ, is weak: its Kane energy 2|p|²/m is 0.15 eV, as a mean over polarisations (0.23 across c and 0.00 along c). That is summed over the 2 transitions within about 0.03 eV of the lowest. The first transition at that point whose mean Kane energy is 1 eV or more lies 1.67 eV higher.", "Some polarisation reaches 1 per μm at 2.21 eV, and at 2.34 eV all of them do, a spread of 0.14 eV. By axis, it is first reached at 2.21 eV across c and 2.34 eV along c.", "Up to 9 eV, the mean ε₂, smoothed by 0.1 eV, has 5 peaks, of which the lowest in energy and the most prominent are 0.89 at 2.4 eV, 1.9 at 4.2 eV, 4.9 at 5.7 eV and 6.1 at 7.3 eV.", "The mean index doesn't rise from 656 nm to 486, where it is 1.98 and 1.90, so it has no Abbe number.", "Sunlight (AM1.5G) offers 12.0 mA/cm² above the band gap of 2.12 eV, of which a film 500 nm thick on a mirror, with no reflection at its front, absorbs 4.7. With only the radiative loss of a perfect absorber with that gap, a film's efficiency would be 7.8%.", "The remaining notes are on the crystal's structure and ground state.", "The magnetic order is undecided, since the lowest states are too close to rank with confidence. The spins lie 7.9 Å or more apart and hardly couple, so they would be paramagnetic at all but the lowest temperatures."]}, "run_times": {"this_property": ["HSE06 single point with band energies (9 atoms, 3×3×3 k-mesh, bands at 5 k-points, spin-polarised): 3.4 min on 16 vCPUs (AMD EPYC).", "HSE06 single point with band energies (9 atoms, 3×3×3 k-mesh, bands at 5 k-points, spin-polarised): 3.8 min on 32 vCPUs (Intel Xeon).", "PBEsol+U single point, 6 runs (9 atoms, 2×2×2 k-mesh, spin-polarised): 23 s to 5.0 min each on 4 vCPUs (Intel Xeon), summing to 17 min.", "PBEsol+U search for the lowest filling of the orbitals (9 atoms, 2×2×2 k-mesh, spin-polarised, light settings): 6.8 min on 4 vCPUs (Intel Xeon).", "r²SCAN+U single point with independent-particle optics, 2 runs (9 atoms, 96 k-points, spin-polarised): 5.2 min (1 k-point for the optics, 36 empty bands) and 59 min (89 empty bands, k·p interpolation between the k-points) on 4 vCPUs (Intel Xeon).", "Together these used 8.7 vCPU-hours."]}}